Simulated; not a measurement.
{"formula": "Li3AgHg", "space_group": "C2/c", "property": "optical response and colour of a metal", "method": {"name": "r²SCAN", "program": "dft", "known_error": "In our tests on 21 metals, its reflectance near 633 nm missed the measured one by 4 percentage points in the median, but by 19 to 28 in copper, TiN and AuAl₂, and in an earlier test by 38 in VN."}, "notes": ["The spectrum is that of independent particles, without local fields or spin–orbit coupling. The free electrons' damping isn't calculated, but taken as 0.1 eV. The transitions between bands are smeared by 0.1 eV, and their lifetimes, which would smooth peaks and dips, are left out.", "A reflectance is a flat surface's at normal incidence, and the colour is that of its mirror reflection in daylight. They and ε are means over polarisations. The film is free-standing and has that mean ε, and the sunlight is AM1.5G. The sphere is far smaller than the wavelength, and a value for a range is a mean over photon energy.", "r²SCAN puts the filled d bands of Ag too high, so any transitions from them begin too low, in a true metal by some tenths of an eV.", "The lowest plasmon is taken as the first energy at which ε₁ rises through zero with an ε₂ under 2, or under 5 if that zero is sharp. The strongest peak of energy loss can lie far higher."], "structure": {"cell": {"a": 4.811, "b": 14.777, "c": 4.813, "beta": 101.91}, "sites": [["Li", "4e", 0, 0.0529, 0.25], ["Li", "4e", 0, 0.2495, 0.25], ["Li", "4e", 0, 0.4456, 0.25], ["Ag", "4e", 0, 0.8506, 0.25], ["Hg", "4e", 0, 0.6472, 0.25]], "relaxed_in": "r²SCAN", "starting_structure": "a calculated one from the Alexandria database"}, "values": {"unscreened_plasma_energy_of_free_electrons_eV": 6.43, "least_unscreened_plasma_energy_over_polarisations_eV": 5.74, "polarisation_of_plasmon_and_onset": "in the direction in which the crystal conducts best", "lowest_plasmon_eV": 7.41, "interband_onset_eV": null, "reflectance_percent": {"450 nm": 69, "550 nm": 75, "633 nm": 75, "650 nm": 76}, "permittivity_at_633_nm": {"ε1": -14, "ε2": 8.6}, "interband_ε2": {"0.5 eV": 64, "0.75 eV": 44, "1 eV": 26, "1.25 eV": 15, "1.5 eV": 10, "2 eV": 8.1, "3 eV": 4.4, "5 eV": 1.9}, "plasmonic_quality_−ε1/ε2_at_633_nm": 1.6, "colour_CIELAB": {"L*": 89, "a*": 0, "b*": 5, "C*": 5}, "sunlight_absorbed_by_an_opaque_piece_percent": 19, "daylight_through_a_10_nm_film_percent": 40, "width_of_hyperbolic_range_eV": 0.0, "absorption_of_a_small_sphere_in_water_um2_per_um3": {"400 to 700 nm": 25, "700 to 1350 nm": 2.6}, "mean_interband_ε2_from_800_to_2500_nm": 29}, "ground_state": {"method": "r²SCAN", "program": "dft", "energy_above_hull_meV_per_atom": 15, "magnetic_order": "none"}, "notes_on_the_results": {"notes": ["The free electrons' plasma energy is 6.43 eV (6.9 at 46° from c, 6.6 at 34° from a and 5.7 along b). The plasmon is given for light polarised in the direction in which the crystal conducts best. With the transitions between bands, the lowest plasmon lies at 7.41 eV, where that polarisation's ε₁ rises through zero and ε₂, with the free electrons' part, is 1.2.", "Up to 8 eV, the mean ε₂ of the transitions between bands has a local peak of 2.0 at 6.5 eV. For light polarised in the direction in which the crystal conducts best, the ε₂ of the transitions between bands is already over 1 at 0.3 eV, the lowest energy that is looked at, so no onset is given. A clear window, in which it stays under 1 just above the plasmon, is looked for only where the plasmon lies under 5 eV.", "At 633 nm, by axis, ε is −21 + 7.5i at 50° from a, −11 + 9.8i at 38° from c and −9.4 + 8.5i along b. Depending on the polarisation, the reflectance runs from 68 to 87%, a contrast of 18 points by the unrounded values.", "Between 0.5 and 5 eV, a small sphere of it in water absorbs with its most prominent peak at 4.16 eV, where its cross-section for each volume is 260 μm² per μm³ and ε is −3.4 + 1.1i for the polarisation that absorbs most. The sphere's plasmon needs ε₁ near −3.5 and a small ε₂.", "From 5.91 eV to 6.62 eV, ε₁ is negative for one polarisation and positive for another, and that is the widest of several such stretches. But to count as hyperbolic it has to be larger in size than ε₂ in both, and no such range is 0.05 eV wide. Within that stretch it comes nearest at 6.40 eV, where ε is −0.48 + 1.9i along b and 0.18 + 2.1i at 39° from a."]}, "run_times": {"this_property": ["r²SCAN single point with independent-particle optics (10 atoms, 360 k-points, 102 bands, k·p interpolation between the k-points): 2.9 min on 4 vCPUs (Intel Xeon)."]}}